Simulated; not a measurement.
{"series": "N in place of O, in a stack of orthorhombic Hf₀.₅Zr₀.₅O₂ between TiN(111) electrodes, by its depth", "what_changes": "its depth", "about": "These values are gathered from the members' own records, and the series may have further members that aren't given here. A pair of members is compared in the methods that have both. The methods disagree on it if two put it in opposite orders, each by more than any stated margin, and it's otherwise too close to tell if one is within that margin. Signs are counted likewise. A percentage is null where the mean size is within the margin. Agreement between methods doesn't show that they're right.", "quantities": [{"quantity": "the formation energy at the electrode's Fermi level, with atoms from their elements, in eV", "methods_and_checks": ["Plane-wave PAW DFT, with waves that fade out about a cutoff of 510 eV and end at 561, a shifted 2×2×1 k-mesh and 0.2 eV of Gaussian smearing, extrapolated to none. The meta-GGA r²SCAN relaxed all the atoms, and so did the screened hybrid HSE06 for a defect that was put over 3.5 Å into the oxide. The other values, with the meta-GGA LAK's and the GGA PBEsol's, are single points on r²SCAN's structures. Each functional's last run had a search for lower electronic states, and a free spin unless a note says otherwise. A hybrid gives the oxide the widest gap of these, and is the least suited to the metal. Against 10 measured barriers for electrons, in stacks with stoichiometric interfaces, HSE06 was 1.34 eV off on average (42% of their size), mostly too low. That failed our check, as it did no better between like cases than predicting no change. Against 8 measured barriers for electrons, in stacks with oxidised interfaces, HSE06 was 0.80 eV off on average (25% of their size), mostly too low. That failed our check, as it did no better between like cases than predicting no change. A defect's shift of the barrier had the measured sign in 9 of 9 cases in HSE06, as a median over sites, though 7 of those medians were under 0.1 eV. No formation energy or size of a shift was checked. The cell is neutral, so any charge on the defect comes from the electrodes, whose Fermi level sets it. Every value is for this cell's 6.3 × 10¹³ defects per cm², with no correction to a lone defect. Inside the oxide that density favours smaller charges, lowers a positive defect's levels and raises a negative one's. No value has vibrations or temperature."], "members": [{"member": "1.1 Å from the electrode's outer plane at interface 1, where O142 had three Ti and one Zr", "note": "In HSE06, LAK, r²SCAN and PBEsol the oxide's inner atoms hold a little charge at the Fermi level, in the tails of the electrode's states or in states of their own. With a free spin HSE06 makes a false magnet of this electrode (0.10 μB on its average atom), so its values here have no spin. In LAK the spins of far atoms differ from the clean stack's, which adds noise to that energy.", "HSE06": 2.29, "LAK": 2.38, "r²SCAN": 2.36, "PBEsol": 2.33}, {"member": "8.8 Å from the electrode's outer plane at interface 2, in the orthorhombic Hf₀.₅Zr₀.₅O₂, where O256 had two Hf and one Zr", "note": "In LAK and r²SCAN the oxide's inner atoms hold a little charge at the Fermi level, in the tails of the electrode's states or in states of their own. With a free spin HSE06 makes a false magnet of this electrode (0.10 μB on its average atom), so its values here have no spin. In LAK and r²SCAN the spins of far atoms differ from the clean stack's, which adds noise to that energy.", "HSE06": 2.67, "LAK": 2.85, "r²SCAN": 2.76}, {"member": "1.4 Å from the electrode's outer plane at interface 2, where O355 had three Ti and two Hf", "note": "In HSE06, LAK, r²SCAN and PBEsol the oxide's inner atoms hold a little charge at the Fermi level, in the tails of the electrode's states or in states of their own. With a free spin HSE06 makes a false magnet of this electrode (0.10 μB on its average atom), so its values here have no spin. In LAK the spins of far atoms differ from the clean stack's, which adds noise to that energy.", "HSE06": 1.78, "LAK": 2.11, "r²SCAN": 1.98, "PBEsol": 1.86}], "agreement": {"margin": 0.05, "all methods": {"on_each_member's_sign": {"agree": 3, "disagree": 0}, "on_each_pair's_order": {"agree": 3, "disagree": 0}}, "LAK against HSE06": {"on_each_member's_sign": {"agree": 3, "disagree": 0}, "on_each_pair's_order": {"agree": 3, "disagree": 0}, "mean_difference": 0.2, "mean_absolute_difference_as_percent_of_the_mean_size": 8.9, "mean_absolute_difference_in_changes_between_members_as_percent_of_their_mean_size": 27.0}, "r²SCAN against HSE06": {"on_each_member's_sign": {"agree": 3, "disagree": 0}, "on_each_pair's_order": {"agree": 3, "disagree": 0}, "mean_difference": 0.12, "mean_absolute_difference_as_percent_of_the_mean_size": 5.3, "mean_absolute_difference_in_changes_between_members_as_percent_of_their_mean_size": 14.6}, "PBEsol against HSE06": {"on_each_member's_sign": {"agree": 2, "disagree": 0}, "on_each_pair's_order": {"agree": 1, "disagree": 0}, "mean_difference": 0.06, "mean_absolute_difference_as_percent_of_the_mean_size": 2.9, "mean_absolute_difference_in_changes_between_members_as_percent_of_their_mean_size": 7.8}}}, {"quantity": "the shift of the electron barrier at the nearer interface, in eV", "methods_and_checks": ["Plane-wave PAW DFT, with waves that fade out about a cutoff of 510 eV and end at 561, a shifted 2×2×1 k-mesh and 0.2 eV of Gaussian smearing, extrapolated to none. The meta-GGA r²SCAN relaxed all the atoms, and so did the screened hybrid HSE06 for a defect that was put over 3.5 Å into the oxide. The other values, with the meta-GGA LAK's and the GGA PBEsol's, are single points on r²SCAN's structures. Each functional's last run had a search for lower electronic states, and a free spin unless a note says otherwise. A hybrid gives the oxide the widest gap of these, and is the least suited to the metal. Against 10 measured barriers for electrons, in stacks with stoichiometric interfaces, HSE06 was 1.34 eV off on average (42% of their size), mostly too low. That failed our check, as it did no better between like cases than predicting no change. Against 8 measured barriers for electrons, in stacks with oxidised interfaces, HSE06 was 0.80 eV off on average (25% of their size), mostly too low. That failed our check, as it did no better between like cases than predicting no change. A defect's shift of the barrier had the measured sign in 9 of 9 cases in HSE06, as a median over sites, though 7 of those medians were under 0.1 eV. No formation energy or size of a shift was checked. The cell is neutral, so any charge on the defect comes from the electrodes, whose Fermi level sets it. Every value is for this cell's 6.3 × 10¹³ defects per cm², with no correction to a lone defect. Inside the oxide that density favours smaller charges, lowers a positive defect's levels and raises a negative one's. No value has vibrations or temperature."], "members": [{"member": "1.1 Å from the electrode's outer plane at interface 1, where O142 had three Ti and one Zr", "note": "In HSE06, LAK, r²SCAN and PBEsol the oxide's inner atoms hold a little charge at the Fermi level, in the tails of the electrode's states or in states of their own. With a free spin HSE06 makes a false magnet of this electrode (0.10 μB on its average atom), so its values here have no spin. In LAK the spins of far atoms differ from the clean stack's, which adds noise to that energy.", "HSE06": -0.01, "LAK": -0.01, "r²SCAN": -0.01, "PBEsol": -0.01}, {"member": "1.4 Å from the electrode's outer plane at interface 2, where O355 had three Ti and two Hf", "note": "In HSE06, LAK, r²SCAN and PBEsol the oxide's inner atoms hold a little charge at the Fermi level, in the tails of the electrode's states or in states of their own. With a free spin HSE06 makes a false magnet of this electrode (0.10 μB on its average atom), so its values here have no spin. In LAK the spins of far atoms differ from the clean stack's, which adds noise to that energy.", "HSE06": 0.05, "LAK": 0.04, "r²SCAN": 0.04, "PBEsol": 0.04}], "agreement": {"margin": 0.02, "all methods": {"on_each_member's_sign": {"agree": 1, "disagree": 0, "too_close_to_tell": 1}, "on_each_pair's_order": {"agree": 1, "disagree": 0}}, "LAK against HSE06": {"on_each_member's_sign": {"agree": 1, "disagree": 0, "too_close_to_tell": 1}, "on_each_pair's_order": {"agree": 1, "disagree": 0}, "mean_difference": -0.005, "mean_absolute_difference_as_percent_of_the_mean_size": 16.7, "mean_absolute_difference_in_changes_between_members_as_percent_of_their_mean_size": 16.7}, "r²SCAN against HSE06": {"on_each_member's_sign": {"agree": 1, "disagree": 0, "too_close_to_tell": 1}, "on_each_pair's_order": {"agree": 1, "disagree": 0}, "mean_difference": -0.005, "mean_absolute_difference_as_percent_of_the_mean_size": 16.7, "mean_absolute_difference_in_changes_between_members_as_percent_of_their_mean_size": 16.7}, "PBEsol against HSE06": {"on_each_member's_sign": {"agree": 1, "disagree": 0, "too_close_to_tell": 1}, "on_each_pair's_order": {"agree": 1, "disagree": 0}, "mean_difference": -0.005, "mean_absolute_difference_as_percent_of_the_mean_size": 16.7, "mean_absolute_difference_in_changes_between_members_as_percent_of_their_mean_size": 16.7}}}]}